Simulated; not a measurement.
{"property": "how strain changes a hop's barrier", "host": "zinc-blende AlAs", "formula": "AlAs", "defect": "an interstitial N", "symbol": "N_i", "method": "Plane-wave PAW DFT, in a supercell of 256 sites with one k-point away from Γ, Gaussian smearing of 0.01 eV and no symmetry, at 0 K and without vibrations, dispersion or spin–orbit coupling. The starts are the lowest form and the highest saddle of the lowest path for long-range travel that a search with elastic bands had found in r²SCAN, without strain and with an older build. r²SCAN relaxed the atoms to 0.005 eV/Å without strain, and to 0.01 at each strain of the series. The saddle, to twice those forces, came from a minimum-mode search that tested its curvature and order once but not its ends, and was mostly followed by relaxations across that mode and our own Newton steps along it. HSE06 and PBEsol each moved the atoms again, without strain. Each method has its own lattice and elastic constants, and its cutoff's middle is 570 eV in r²SCAN, 510 eV in HSE06 and 510 eV in PBEsol. Each relaxed cell was searched for lower electronic states. A strained one starts from the unstrained structure and magnetic order, so another form may come lower under strain. Dipoles come from the stress less the perfect supercell's, averaged over the defect's own symmetry. Charged formation energies have Kumagai and Oba's correction, with r²SCAN's static permittivity and its slope in the strain. Their dipoles take the band edge's own slope, in place of the program's estimated offset. A barrier is a plain difference of energies.", "known_error": "This kind missed its check against measurements. The main methods missed five measured migration volumes, all small, by 93% of their mean size on average. Only one was in a host with a gap, germanium, where r²SCAN has the right sign but over twice the size. No saddle's anisotropy was checked. A migration volume can depend on the supercell's size, mostly in oxides and Ge. In r²SCAN a larger supercell changed 13 of 77 migration volumes by over 10% and 0.5 Å³, with a median of 19% among those. Ten of them were among the 32 in oxides, and two among the five in Ge.", "definitions": "Strain and stress are positive in tension. The conventional cell's a lies along x and its b in the plane of x and y, and tensors are listed as xx, yy, zz, yz, xz and xy. The elastic dipole is minus the formation energy's slope in the strain, with the atoms' chemical potentials fixed. The relaxation volume is that energy's slope in the pressure, where 1 Å³ is 6.24 meV/GPa. It's the crystal's change of volume at a fixed number of sites. An atom's listed neighbours are only its nearest, and may leave out bonds that are over about a tenth longer. A charged defect's values depend on where its electrons go, and have the Fermi level tied to the valence band's top unless they name the conduction band. Where a strain splits either edge, dipoles and slopes take its mean. The barrier is the saddle's energy over the lowest form's, which needn't lie beside it, and leaves out the defect's formation. The migration dipole is the saddle's less the mean over the lowest form's orientations, and a positive migration volume means that pressure raises the barrier. Under biaxial strain the crystal is a film on the named plane with a free face, and under uniaxial stress a bar along the named direction with free sides, both by linear elasticity. Slopes are for the printed orientation under each equivalent plane or direction. The series takes at each sign the one that lowers the energy most, as if the defect could turn, and does so for the form and the saddle separately, so it gives the easiest copy of this hop, which needn't be enough for long-range travel. The barrier's slopes hold only while a strain splits the lowest form's orientations by less than kT.", "notes": ["This charge needn't be the stable one at a given Fermi level."], "host_crystal": {"space_group": "F-43m", "a_b_c_Å": {"r²SCAN": [5.679, 5.679, 5.679], "HSE06": [5.682, 5.682, 5.682], "PBEsol": [5.674, 5.674, 5.674]}, "volume_per_atom_Å3": {"r²SCAN": 22.89, "HSE06": 22.94, "PBEsol": 22.83}, "bulk_modulus_GPa": {"r²SCAN": 76, "HSE06": 76, "PBEsol": 72}, "elastic_constants_in_r²SCAN_GPa": {"C11": 116, "C12": 55, "C44": 58}, "band_gap_eV": {"r²SCAN": 1.81, "HSE06": 2.09, "PBEsol": 1.34}, "gap_under_pressure_meV_per_GPa": {"r²SCAN": -19.6, "HSE06": -20.7, "PBEsol": -23.3}}, "lowest_form": {"charge": -1, "net_spin_μB": 0, "structure_in_r²SCAN": {"point_group_within_0.04_Å": "m", "in_words": "One N lies between the sites, with 2 Al at 1.78 to 1.83 Å and 1 As at 1.89 Å. One As has 1 N at 1.89 Å and 3 Al at 2.38 to 2.48 Å, and lies 0.69 Å from a site of As, which in the perfect crystal has 4 neighbours at a mean 2.46 Å. The host's other largest moves are Al by 0.34 Å.", "nearest_atoms_Å": ["As 0.91 -0.18 0.18", "N -0.91 0.18 -0.18", "Al -1.32 1.41 -1.41", "Al -1.20 -1.10 1.10", "Al 1.94 -1.40 -1.58", "Al 1.94 1.58 1.40"]}, "Bader_charges_and_volumes_in_r²SCAN": "N -1.99 e and 18.6 Å³; As -1.00 e and 30.4 Å³; the perfect host's Al +2.11 e and 7.2 Å³; the perfect host's As -2.11 e and 38.6 Å³", "elastic_dipole_eV": {"r²SCAN": [8.2, 2.6, 2.6, 1.3, 1.0, -1.0], "HSE06": [8.2, 2.4, 2.4, 1.4, 0.8, -0.8], "PBEsol": [7.3, 2.0, 2.0, 1.1, 0.5, -0.5]}, "relaxation_volume_Å3": {"r²SCAN": 9.4, "HSE06": 9.2, "PBEsol": 8.3}, "relaxation_volume_with_the_Fermi_level_at_the_conduction_band_Å3": {"r²SCAN": 12.6, "HSE06": 12.5, "PBEsol": 12.1}}, "saddle": {"charge": -1, "net_spin_μB": 0, "structure_in_r²SCAN": {"point_group_within_0.04_Å": "1", "in_words": "One N lies between the sites, with 2 Al at 1.78 to 1.92 Å. The host's other largest moves are Al by 0.72 Å and As by 0.40 Å.", "nearest_atoms_Å": ["N 0.00 0.00 0.00", "Al 1.69 -0.46 0.34", "Al -0.92 -0.08 -1.68", "As 0.29 -2.13 -0.95"]}, "Bader_charges_and_volumes_in_r²SCAN": "N -1.70 e and 16.5 Å³", "elastic_dipole_eV": {"r²SCAN": [4.3, 5.4, -0.9, 2.1, -2.9, -2.3], "HSE06": [4.1, 5.1, -1.0, 1.9, -2.9, -2.2], "PBEsol": [3.2, 4.0, -1.4, 1.5, -2.7, -2.1]}, "relaxation_volume_Å3": {"r²SCAN": 6.2, "HSE06": 5.8, "PBEsol": 4.3}, "relaxation_volume_with_the_Fermi_level_at_the_conduction_band_Å3": {"r²SCAN": 9.4, "HSE06": 9.1, "PBEsol": 8.0}}, "hop": {"largest_moves_between_its_ends": "N by (0.0, -0.9, -1.2) Å and Al by (-0.4, -0.4, -0.8) Å", "barrier_eV": {"r²SCAN": 1.61, "HSE06": 1.71, "PBEsol": 1.36}, "migration_dipole_eV": {"r²SCAN": [-0.1, 0.9, -5.3, 2.1, -2.9, -2.3], "HSE06": [-0.3, 0.8, -5.4, 1.9, -2.9, -2.2], "PBEsol": [-0.5, 0.2, -5.1, 1.5, -2.7, -2.1]}, "migration_volume_Å3": {"r²SCAN": -3.2, "HSE06": -3.5, "PBEsol": -4.0}, "slopes_of_the_barrier": {"meV_per_%_of_biaxial_strain": {"(0 0 1)": {"r²SCAN": -59, "HSE06": -56, "PBEsol": -48}, "(0 1 0)": {"r²SCAN": 63, "HSE06": 64, "PBEsol": 59}, "(1 0 0)": {"r²SCAN": 43, "HSE06": 44, "PBEsol": 44}}, "meV_per_%_of_strain_under_uniaxial_stress": {"[1 1 0]": {"r²SCAN": -5, "HSE06": -5, "PBEsol": -2}, "[1 -1 0]": {"r²SCAN": -53, "HSE06": -50, "PBEsol": -45}, "[1 0 -1]": {"r²SCAN": 1, "HSE06": 2, "PBEsol": 1}, "[0 1 1]": {"r²SCAN": 0, "HSE06": 2, "PBEsol": 6}, "[0 1 -1]": {"r²SCAN": 42, "HSE06": 41, "PBEsol": 36}, "[1 0 1]": {"r²SCAN": 61, "HSE06": 61, "PBEsol": 56}}}, "classical_rates_with_an_assumed_prefactor_of_1e13_per_s": {"at_400_°C": {"log10_of_hops_per_s": {"r²SCAN": 1.0, "HSE06": 0.2, "PBEsol": 2.8}, "factor_at_1_GPa_of_pressure": {"r²SCAN": 1.4, "HSE06": 1.5, "PBEsol": 1.5}, "range_of_the_methods_in_decades": 2.6}}}, "agreement_of_the_methods": "Each of the defect's volumes and slopes has 3 methods. Of the 11 that aren't close to zero, they agree on every sign, and their range is a median 13% of the largest size.", "series_in_r²SCAN": {"hydrostatic_pressure": {"volume_change_%": [-1.5, 0.0, 1.5], "pressure_GPa": [1.17, 0.0, -1.1], "lowest_form": {"mean_distance_from_N_to_its_2_nearest_Al_Å": [1.802, 1.806, 1.809]}, "saddle": {"mean_distance_from_N_to_its_2_nearest_Al_Å": [1.85, 1.851, 1.851]}, "barrier_eV": [1.581, 1.605, 1.626]}, "biaxial_strain_on_(0 0 1)_unless_another_is_named": {"strain_%": [-2.0, -1.0, 0.0, 1.0, 2.0], "stress_GPa": [-2.55, -1.23, 0.0, 1.15, 2.24], "volume_change_per_unit_strain": 1.05, "lowest_form": {"plane": ["(1 0 0)", "(1 0 0)", null, "(0 0 1)", "(0 0 1)"], "mean_distance_from_N_to_its_2_nearest_Al_Å": [1.795, 1.8, 1.806, 1.807, 1.809]}, "saddle": {"plane": ["(0 1 0)", "(0 1 0)", null, "(0 0 1)", "(0 0 1)"], "mean_distance_from_N_to_its_2_nearest_Al_Å": [1.842, 1.846, 1.851, 1.848, 1.846]}, "barrier_eV": [1.632, 1.617, 1.605, 1.584, 1.565]}, "uniaxial_stress_along_[1 1 0]_unless_another_is_named": {"strain_%": [-1.0, 0.0, 1.0], "stress_GPa": [-1.2, 0.0, 1.15], "volume_change_per_unit_strain": 0.52, "lowest_form": {"direction": ["[0 1 -1]", null, "[1 -1 0]"], "mean_distance_from_N_to_its_2_nearest_Al_Å": [1.8, 1.806, 1.807]}, "saddle": {"direction": ["[1 0 1]", null, "[1 -1 0]"], "mean_distance_from_N_to_its_2_nearest_Al_Å": [1.848, 1.851, 1.85]}, "barrier_eV": [1.594, 1.605, 1.58]}}, "run_times": ["r²SCAN relaxation and search for lower states of the perfect supercell, in the DFT code (256 atoms): 209 s on 32 vCPUs (AMD EPYC).", "r²SCAN relaxation and search for lower states, in the DFT code (257 atoms): 353 s on 32 vCPUs (AMD EPYC).", "r²SCAN relaxations and searches for lower states under strain of the perfect supercell, in the DFT code, 7 runs (256 atoms): 354 to 927 s each on 32 vCPUs (AMD EPYC).", "r²SCAN relaxations and searches for lower states under strain, in the DFT code (257 atoms): 2,140 s on 32 vCPUs (AMD EPYC).", "r²SCAN saddle search and search for lower states, in the DFT code (257 atoms): 2,161 s on 32 vCPUs (Intel Xeon).", "r²SCAN saddle searches and searches for lower states under strain, in the DFT code (257 atoms): 3,843 s on 32 vCPUs (AMD EPYC).", "HSE06 relaxation and search for lower states of the perfect supercell, in the DFT code (256 atoms): 82 s on one H200.", "HSE06 relaxation and search for lower states, in the DFT code (257 atoms): 93 s on one H200.", "HSE06 saddle search and search for lower states, in the DFT code (257 atoms): 124 s on one H200.", "PBEsol relaxation and search for lower states of the perfect supercell, in the DFT code (256 atoms): 132 s on 32 vCPUs (AMD EPYC).", "PBEsol relaxation and search for lower states, in the DFT code (257 atoms): 489 s on 32 vCPUs (Intel Xeon).", "PBEsol saddle search and search for lower states, in the DFT code (257 atoms): 496 s on 32 vCPUs (Intel Xeon)."]}